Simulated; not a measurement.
{"formula": "Al2S2IBr", "space_group": "Cm", "property": "refractive index and optical absorption", "method": {"name": "r²SCAN+rVV10 by independent particles, moved to HSE06's gap, without excitons, local fields, phonons or spin–orbit coupling", "program": "dft", "known_error": "In our tests on 54 crystals with direct gaps over 1.2 eV, it missed the refractive index measured below the gap by 3% on average, while Abbe numbers were about a quarter too high, and absorption near the edge was often only half the measured."}, "notes": ["Local fields would lower the index and the absorption most for light polarised perpendicular to its chains. If p, d or f levels of I form a band edge, spin–orbit coupling mixes them, which can brighten a weak or forbidden transition, though not one that parity forbids, and can shrink the spread between polarisations.", "The onsets share the error of HSE06's gap. In our tests on 150 semiconductors to which it gave 1 to 4 eV, HSE06 missed the measured gap by 0.3 eV on average, and was up to about 1 eV too narrow in ionic ones.", "Coordinates of k are in the reciprocal axes of the conventional cell.", "The remaining notes are on the crystal's structure and ground state.", "The gap in r²SCAN+rVV10 is typically 20 to 30% too narrow, by our tests."], "caution": "Some of these results are doubtful; see the notes after them.", "structure": {"cell": {"a": 14.27, "b": 3.761, "c": 6.837, "beta": 112.67}, "sites": [["Al", "2a", 0, 0, 0], ["Al", "2a", 0.3523, 0, 0.0949], ["S", "2a", 0.5274, 0, 0.21], ["S", "2a", 0.824, 0, 0.8848], ["I", "2a", 0.2831, 0, 0.3744], ["Br", "2a", 0.0667, 0, 0.7498]], "relaxed_in": "r²SCAN+rVV10", "starting_structure": "a calculated one from the Open Quantum Materials Database"}, "values": {"refractive_index_at_long_wavelengths": 2.01, "electronic_permittivity": 4.04, "refractive_index_at_589_nm": 2.07, "refractive_index_at_589_nm_by_polarisation": {"at 51° from a": 2.0, "along b": 2.05, "at 28° from c": 2.15}, "birefringence_at_long_wavelengths": 0.139, "birefringence_at_589_nm": 0.152, "abbe_number": 25, "onset_of_direct_absorption_at_1_per_μm_eV": 4.33, "onset_above_band_gap_eV": 1.58, "onset_of_direct_absorption_at_10_per_μm_eV": 5.37, "direct_absorption_at_589_nm_per_μm": 0, "efficiency_of_an_ideal_solar_cell_0.5_μm_thick_by_direct_absorption_percent": 0.7}, "ground_state": {"method": "r²SCAN+rVV10", "program": "dft", "energy_above_hull_meV_per_atom": 35, "magnetic_order": "none"}, "notes_on_the_results": {"notes": ["Every transition is moved up by 0.49 eV, which makes the least direct gap 2.76 eV, as in HSE06. That is also its band gap, to within 0.02 eV.", "The transition across r²SCAN+rVV10's least direct gap, at the zone-boundary point k = (1, 0, 0), is weak: its Kane energy 2|p|²/m is 0.02 eV, as a mean over polarisations. No transition at that point up to 3.0 eV higher has a mean Kane energy of 1 eV.", "Direct absorption that is under 1 per μm, but can still matter in a thick piece, begins at the least direct gap of 2.76 eV.", "Some polarisation reaches 1 per μm at 4.21 eV, and at 4.47 eV all of them do, a spread of 0.26 eV. The first polarisation lies at 13° from c and the last at 38° from a, 88° apart.", "Up to 10 eV, the mean ε₂, smoothed by 0.1 eV, has peaks of 8.9 at 7.1 eV and 8.1 at 7.7 eV.", "Sunlight (AM1.5G) offers 3.5 mA/cm² above the band gap of 2.75 eV, of which a film 500 nm thick on a mirror, with no reflection at its front, absorbs 0.3. With only the radiative loss of a perfect absorber with that gap, a film's efficiency would be 0.7%.", "Spin–orbit coupling, which is left out, narrows the least direct gap by 0.06 eV, and may move the onsets by as much. The Abbe number would be lower, with the edge so near to blue light."]}, "run_times": {"this_property": ["HSE06 single point with band energies (6 atoms, 72 k-points, bands at 5 k-points): 23 s on 16 vCPUs (Intel Xeon).", "r²SCAN+rVV10 single point with independent-particle optics (6 atoms, 108 k-points, 52 bands, k·p interpolation between the k-points): 53 s on 4 vCPUs (Intel Xeon).", "r²SCAN+rVV10 single point with independent-particle optics (6 atoms, 108 k-points, 1 k-point for the optics, 12 empty bands): 35 s on 4 vCPUs (Intel Xeon).", "Together these used 12 vCPU-minutes."]}}